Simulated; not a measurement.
{"formula": "Y2AuC", "space_group": "P6_3/mmc", "property": "band gap", "method": {"name": "HSE06, without phonons or spin–orbit coupling", "program": "dft", "known_error": "In our tests HSE06 closed several narrow gaps, of up to 0.3 eV, and an optical one of 0.75 eV. A zero can also be false where the real crystal has a lower symmetry."}, "values": {"band_gap_eV": 0.0, "band_gap_with_spin_orbit_eV": null}, "structure": {"cell": {"a": 3.704, "c": 13.837}, "sites": [["Y", "4f", "1/3", "2/3", 0.596], ["Au", "2c", "1/3", "2/3", 0.25], ["C", "2a", 0, 0, 0]], "relaxed_in": "r²SCAN", "starting_structure": "a calculated one from the Open Quantum Materials Database"}, "ground_state": {"method": "r²SCAN", "program": "dft", "energy_above_hull_meV_per_atom": 82, "band_gap_eV": 0.0, "band_gap_with_spin_orbit_eV": 0.0, "magnetic_order": "none"}, "notes_on_the_results": {"notes": ["HSE06 with spin–orbit coupling wasn't run, since so plain a metal would have no gap with it either."]}, "run_times": {"this_property": ["HSE06 single point with band energies (8 atoms, 128 k-points, bands at 5 k-points): 19 s on 16 vCPUs (AMD EPYC)."]}}